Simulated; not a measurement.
{"formula": "La2Au4ZnSi3", "space_group": "P-4m2", "property": "electric field gradients and quadrupole couplings", "method": {"name": "r²SCAN", "program": "dft", "known_error": "These runs use's own PAW data, which differ from the ground state's."}, "notes": ["The gradients are for atoms at rest. Vzz is the tensor's principal value of largest size. A coupling is the size of eQVzz/h, for the isotope's tabulated quadrupole moment Q (Stone, IAEA, INDC(NDS)-0833, 2021). A site's number counts its element's sites in the structure's order.", "Spin–orbit coupling is left out, which can move the gradients at and beside Au. In our tests it moved some heavy elements' by next to nothing, and Bi's in Bi₂Se₃ by over half."], "caution": "Some of these results are doubtful; see the notes after them.", "structure": {"cell": {"a": 4.372, "c": 10.355}, "sites": [["La", "2g", 0, 0.5, 0.2478], ["Au", "1a", 0, 0, 0], ["Au", "1b", 0.5, 0.5, 0], ["Au", "2g", 0, 0.5, 0.6294], ["Zn", "1c", 0.5, 0.5, 0.5], ["Si", "1d", 0, 0, 0.5], ["Si", "2g", 0, 0.5, 0.8667]], "relaxed_in": "r²SCAN", "starting_structure": "a calculated one from the Alexandria database"}, "values": {"sites": {"La": {"Vzz_1e21_V_per_m2": 5.12, "asymmetry": 0.82, "isotope": "139La", "quadrupole_coupling_size_MHz": 25.5, "highest_NQR_line_MHz": 5.07}, "Au1": {"Vzz_1e21_V_per_m2": -16.6, "asymmetry": 0.0, "Vzz_axis": "along c", "isotope": "197Au", "quadrupole_coupling_size_MHz": 219, "highest_NQR_line_MHz": 110}, "Au2": {"Vzz_1e21_V_per_m2": -13.5, "asymmetry": 0.0, "Vzz_axis": "along c", "isotope": "197Au", "quadrupole_coupling_size_MHz": 178, "highest_NQR_line_MHz": 89.0}, "Au3": {"Vzz_1e21_V_per_m2": 6.58, "asymmetry": 0.36, "Vzz_axis": "at right angles to c", "isotope": "197Au", "quadrupole_coupling_size_MHz": 87.1, "highest_NQR_line_MHz": 44.5}, "Zn": {"Vzz_1e21_V_per_m2": -2.54, "asymmetry": 0.0, "isotope": "67Zn", "quadrupole_coupling_size_MHz": 7.49, "highest_NQR_line_MHz": 2.25}, "Si1": {"Vzz_1e21_V_per_m2": -2.1, "asymmetry": 0.0}, "Si2": {"Vzz_1e21_V_per_m2": 0.71, "asymmetry": 0.96}}}, "ground_state": {"method": "r²SCAN", "program": "dft", "energy_above_hull_meV_per_atom": 0, "magnetic_order": "none"}, "notes_on_the_results": {"notes": ["By Löwdin's projections in the DFT code, Au1's d orbitals hold 9.56 electrons, and dxy + dx²−y² − (dxz + dyz)/2 − dz² is +0.04, with z along the axis of Vzz; Au2's d orbitals hold 9.56 electrons, and dxy + dx²−y² − (dxz + dyz)/2 − dz² is +0.03, with z along the axis of Vzz; Au3's d orbitals hold 9.55 electrons, and dxy + dx²−y² − (dxz + dyz)/2 − dz² is −0.05, with z along the axis of Vzz. These counts move charge from anions to cations, so they compare only between sites with like neighbours, and to about 0.03 electron. A positive imbalance makes Vzz more positive, but uneven p orbitals, which aren't counted, often outweigh it.", "The gradient at Au1, Au2 and Au3 is less sure than the known error says. Those of linear gold(I) were 11 to 38% too small, and those of square-planar gold(III) up to 1.9 mm/s off, most of all where the measured one is near zero.", "At La, Zn, Si1 and Si2, a coarser mesh of k-points may change the gradient by up to a quarter, or by 0.04 × 10²¹ V/m² where it is small.", "Where the asymmetry is near 1, Vzz's sign and axis say little."]}, "run_times": {"this_property": ["r²SCAN single point with electric field gradients (10 atoms, 1,960 k-points): 2.8 min on 4 vCPUs (Intel Xeon).", "r²SCAN single point with electric field gradients on a coarser k-mesh as a check (10 atoms, 968 k-points): 62 s on 4 vCPUs (Intel Xeon).", "r²SCAN single point (10 atoms, 432 k-points): 46 s on 4 vCPUs (AMD EPYC).", "Together these used 18 vCPU-minutes."]}}